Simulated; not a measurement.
{"formula": "LaNiPdGa", "space_group": "R3m", "property": "relaxed structure and formation energy", "method": {"name": "r²SCAN", "program": "dft", "known_error": "On alloys and other crystals with few anions or none in our tests, it missed measured formation enthalpies by 0.05 eV per atom and volumes by 1.5% on average. Its competing phases and elements may have used any of our builds. Put on one zero, their energies agreed within 0.13 meV per atom in nine of ten, but about one magnetic run in fifty ended in another state."}, "notes": ["A learned potential took the relaxation's first steps, and DFT finished it. No distortion of lower symmetry was looked for, except any that an order of spins or orbitals brings, so the crystal may be unstable against one.", "The hull is built from a list of measured and predicted phases of these elements, in the same method. Most of those were relaxed by a learned potential and then loosely by DFT, which in a few left the potential's cell as it was.", "In our tests the cohesive energies of 22 transition metals missed by 0.4 eV per atom on average, and a compound carries its elements' errors in proportion.", "The states at the Fermi level are averaged over about 0.1 eV.", "Our list of phases has no other structure of this formula, so none was compared."], "structure": {"cell": {"a": 4.279, "c": 14.776}, "sites": [["La", "3a", 0, 0, 0], ["Ni", "3a", 0, 0, 0.2009], ["Pd", "3a", 0, 0, 0.796], ["Ga", "3a", 0, 0, 0.5107]], "relaxed_in": "r²SCAN", "before_relaxation": {"source": "a calculated one from the Alexandria database", "space_group": "R3m", "cell": {"a": 4.325, "c": 14.708}, "sites": [["La", "3a", 0, 0, 0], ["Ni", "3a", 0, 0, 0.2019], ["Pd", "3a", 0, 0, 0.7943], ["Ga", "3a", 0, 0, 0.5101]]}}, "values": {"formation_energy_eV_per_atom": -0.661, "energy_above_hull_meV_per_atom": 51, "cohesive_energy_eV_per_atom": 4.54, "band_gap_eV": 0.0, "states_at_fermi_level_per_eV_per_atom": 0.63, "unenhanced_sommerfeld_coefficient_mJ_per_K2_per_mol_of_atoms": 1.49, "density_g_per_cm3": 7.95, "volume_Å3_per_atom": 19.52, "magnetic_order": "none", "dimensions_of_bonding": 3, "is_polar": true, "nearest_neighbours_Å": {"Ni–Ga": 2.49, "Pd–Ga": 2.57, "La–Ni": 2.97}, "neighbours": {"La": "4 Ni (1 at 2.97 and 3 at 3.15 Å), 4 Pd (1 at 3.01 and 3 at 3.12 Å) and 6 Ga (3 at 3.38 and 3 at 3.60 Å)", "Ni": "3 Ga at 2.49 Å, 3 Pd at 2.69 Å and 4 La (1 at 2.97 and 3 at 3.15 Å)", "Pd": "3 Ga at 2.57 Å, 3 Ni at 2.69 Å and 4 La (1 at 3.01 and 3 at 3.12 Å)", "Ga": "3 Ni at 2.49 Å, 3 Pd at 2.57 Å and 6 La (3 at 3.38 and 3 at 3.60 Å) [distorted icosahedron]"}, "lowest_mixture_of_other_formulas": [{"formula": "LaNi4Ga", "space_group": "Cmmm", "share_of_atoms": 0.375, "formation_energy_eV_per_atom": -0.408, "structure_is_by_analogy": true}, {"formula": "LaPdGa", "space_group": "Pnma", "share_of_atoms": 0.375, "formation_energy_eV_per_atom": -0.89, "structure_is_by_analogy": true}, {"formula": "LaPd2Ga", "space_group": "Pnma", "share_of_atoms": 0.25, "formation_energy_eV_per_atom": -0.898, "structure_is_from": "the Materials Project"}], "energy_above_that_mixture_meV_per_atom": 51}, "notes_on_the_results": {"notes": ["The formation energy is relative to double hcp La, ferromagnetic fcc Ni, fcc Pd (ferromagnetic in r²SCAN, unlike the real metal; the moments lower that metal by about 10 meV per Pd atom) and α-Ga.", "No lower state came from starting with parallel or opposed spins."]}, "run_times": {"relaxation_and_ground_state": ["The learned potential PET-OMat, first guess at the structure, which DFT may not use (4 atoms): 8 s on 4 vCPUs (AMD EPYC).", "r²SCAN single point, 8 runs: from 7 s (4 atoms, 8×8×8 k-mesh, light settings) to 34 s (8 atoms, 224 k-points, spin-polarised, light settings) on 4 vCPUs (AMD EPYC), summing to 1.8 min.", "r²SCAN single point (8 atoms, 256 k-points, spin-polarised, light settings): 14 s on 16 vCPUs (AMD EPYC).", "r²SCAN relaxation (4 atoms, 675 k-points, 5 steps): 19 s on 4 vCPUs (AMD EPYC).", "r²SCAN relaxation (4 atoms, 3,125 k-points, 5 steps): 23 s on 16 vCPUs (AMD EPYC).", "r²SCAN single point with band energies (4 atoms, 675 k-points, bands at 292 k-points): 20 s on 4 vCPUs (AMD EPYC).", "Together these used 20 vCPU-minutes."]}}